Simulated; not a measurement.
{"material": "amorphous P₀.₈Dy₀.₂O₁.₆₇N₀.₄₂ on GaN", "family": "amorphous insulators on GaN and silicon carbide", "design": {"channel": "GaN", "host": "P", "guest": "Dy", "share": 0.2, "nitrogen": 0.2}, "what": "one periodic stack of amorphous P₀.₈Dy₀.₂O₁.₆₇N₀.₄₂ and GaN(0001), with two interfaces", "formula": "Dy8Ga120H18N138O74P32", "method": "Quenched from the melt with the learned potential PET-MAD, and partly relaxed in r²SCAN (our DFT code) with the channel's inner planes held. The barriers use this stack's line-up, HSE06 edges for the channel, and dielectric-dependent PBE0 edges for the vibrating glass. The channel is two mirrored halves, whose backs are capped with hydrogen and face each other across a gap.", "check_against_measurements": {"summary": "Barriers for holes were compared with 18 photoemission values from three groups, mostly of simple oxides on GaN. A change of insulator within one group's values was 0.63 eV off, against 1.03 eV for predicting no change, but among the metal oxides alone it was hardly better than predicting no change. Barriers for electrons failed the same check (1.6 eV off, no better than no change), and oxynitrides, the interface's own dipole and the other properties are unchecked.", "properties": {"barrier for holes": {"bar": "missed, with an error in a change of 0.63 eV, where 0.5 was allowed and predicting no change gives 1.03", "least_change_taken_as_resolved": "0.65 eV"}}, "failed": {"barrier for electrons": "an error in a change of 1.63 eV, against a bar of 0.50 and 1.60 for predicting no change"}}, "known_limit": "Against 12 measured cases on GaN and SiC, ten of this method's conduction edges were within about 0.8 eV, as often high as low. MgO's was about 3 eV too low, and that of an oxide of Al and Ti 1.5 eV too high. So a change in the barrier for electrons between insulators was no better than predicting none. Where our DFT code holds a lanthanide's 4f shell in the core, it uses pslibrary's PAW files with an added f projector. That projector was set by agreement with VASP, so a repeat in VASP isn't wholly independent.", "caveats": ["The learned potential treated Dy as Y. DFT has Dy with its 4f shell in the core, so the edges leave out any 4f levels.", "By our own rule, a cell is partly crystallised if its cations' strongest Bragg peak is over half a perfect crystal's. Glassy ones have 0.15 to 0.4 of it, and some lie between.", "The hybrid's gaps of these glasses can miss those of real films by about 2 eV either way. Silica's is 9.9 eV against a measured 8.9 (Afanas'ev and Stesmans, 2000), and MgO's barriers on GaN are 2.3 eV for holes and 0.1 for electrons, against a measured 1.2 and 2.8 (Supardan and colleagues, 2019)."], "quench_ps": 13.8, "partly_crystallised": false, "strongest_bragg_peak_of_the_cations": 0.182, "barriers_ev": {"electrons": 3.561, "holes": 1.338}, "r2scan_gap_at_one_k_point_ev": 1.523, "largest_force_left_ev_angstrom": 0.069, "structure_from_learned_potential": {"lattice_angstrom": [[9.567, 5.524, 0.0], [-9.567, 5.524, 0.0], [0.0, 0.0, 48.504]], "sites_fractional": [["Ga", 0.9956, 0.4966, 0.577], ["Ga", 0.1647, 0.8293, 0.5719], ["Ga", 0.9982, 0.0037, 0.5785], ["Ga", 0.1594, 0.3312, 0.5821], ["Ga", 0.3226, 0.6669, 0.5753], ["Ga", 0.3321, 0.1662, 0.5772], ["Ga", 0.4937, 0.4943, 0.5812], ["Ga", 0.6516, 0.8232, 0.582], ["Ga", 0.4989, 0.0011, 0.5774], ["Ga", 0.667, 0.3367, 0.5757], ["Ga", 0.8327, 0.6669, 0.5757], ["Ga", 0.8309, 0.1717, 0.5802], ["N", 0.1577, 0.6633, 0.562], ["N", 0.3314, 0.9983, 0.565], ["N", 0.1654, 0.168, 0.5657], ["N", 0.3281, 0.5001, 0.5674], ["N", 0.4975, 0.8335, 0.5647], ["N", 0.497, 0.3331, 0.5648], ["N", 0.6628, 0.6679, 0.5657], ["N", 0.8231, 0.9956, 0.5689], ["N", 0.6634, 0.1667, 0.5656], ["N", 0.8324, 0.5012, 0.5629], ["N", 0.9999, 0.8373, 0.5656], ["N", 0.996, 0.3272, 0.564], ["Ga", 0.1652, 0.6647, 0.5228], ["Ga", 0.3346, 0.0012, 0.524], ["Ga", 0.1664, 0.1681, 0.5254], ["Ga", 0.3323, 0.4985, 0.5259], ["Ga", 0.501, 0.8335, 0.5247], ["Ga", 0.5, 0.3345, 0.5247], ["Ga", 0.6649, 0.6671, 0.5254], ["Ga", 0.8306, 0.9993, 0.5263], ["Ga", 0.6674, 0.1671, 0.5248], ["Ga", 0.834, 0.5, 0.5238], ["Ga", 0.9987, 0.834, 0.5241], ["Ga", 0.9999, 0.3321, 0.5249], ["N", 0.0, 0.5, 0.5117], ["N", 0.1667, 0.8333, 0.5117], ["N", 0.0, 0.0, 0.5117], ["N", 0.1667, 0.3333, 0.5117], ["N", 0.3333, 0.6667, 0.5117], ["N", 0.3333, 0.1667, 0.5117], ["N", 0.5, 0.5, 0.5117], ["N", 0.6667, 0.8333, 0.5117], ["N", 0.5, 0.0, 0.5117], ["N", 0.6667, 0.3333, 0.5117], ["N", 0.8333, 0.6667, 0.5117], ["N", 0.8333, 0.1667, 0.5117], ["Ga", 0.0, 0.5, 0.4714], ["Ga", 0.1667, 0.8333, 0.4714], ["Ga", 0.0, 0.0, 0.4714], ["Ga", 0.1667, 0.3333, 0.4714], ["Ga", 0.3333, 0.6667, 0.4714], ["Ga", 0.3333, 0.1667, 0.4714], ["Ga", 0.5, 0.5, 0.4714], ["Ga", 0.6667, 0.8333, 0.4714], ["Ga", 0.5, 0.0, 0.4714], ["Ga", 0.6667, 0.3333, 0.4714], ["Ga", 0.8333, 0.6667, 0.4714], ["Ga", 0.8333, 0.1667, 0.4714], ["N", 0.1667, 0.6667, 0.4582], ["N", 0.3333, 1.0, 0.4582], ["N", 0.1667, 0.1667, 0.4582], ["N", 0.3333, 0.5, 0.4582], ["N", 0.5, 0.8333, 0.4582], ["N", 0.5, 0.3333, 0.4582], ["N", 0.6667, 0.6667, 0.4582], ["N", 0.8333, 1.0, 0.4582], ["N", 0.6667, 0.1667, 0.4582], ["N", 0.8333, 0.5, 0.4582], ["N", 0.0, 0.8333, 0.4582], ["N", 1.0, 0.3333, 0.4582], ["Ga", 0.1667, 0.6667, 0.4178], ["Ga", 0.3333, 1.0, 0.4178], ["Ga", 0.1667, 0.1667, 0.4178], ["Ga", 0.3333, 0.5, 0.4178], ["Ga", 0.5, 0.8333, 0.4178], ["Ga", 0.5, 0.3333, 0.4178], ["Ga", 0.6667, 0.6667, 0.4178], ["Ga", 0.8333, 1.0, 0.4178], ["Ga", 0.6667, 0.1667, 0.4178], ["Ga", 0.8333, 0.5, 0.4178], ["Ga", 0.0, 0.8333, 0.4178], ["Ga", 1.0, 0.3333, 0.4178], ["N", 0.0, 0.5, 0.4046], ["N", 0.1667, 0.8333, 0.4046], ["N", 0.0, 0.0, 0.4046], ["N", 0.1667, 0.3333, 0.4046], ["N", 0.3333, 0.6667, 0.4046], ["N", 0.3333, 0.1667, 0.4046], ["N", 0.5, 0.5, 0.4046], ["N", 0.6667, 0.8333, 0.4046], ["N", 0.5, 0.0, 0.4046], ["N", 0.6667, 0.3333, 0.4046], ["N", 0.8333, 0.6667, 0.4046], ["N", 0.8333, 0.1667, 0.4046], ["Ga", 0.0, 0.5, 0.3643], ["Ga", 0.1667, 0.8333, 0.3643], ["Ga", 0.0, 0.0, 0.3643], ["Ga", 0.1667, 0.3333, 0.3643], ["Ga", 0.3333, 0.6667, 0.3643], ["Ga", 0.3333, 0.1667, 0.3643], ["Ga", 0.5, 0.5, 0.3643], ["Ga", 0.6667, 0.8333, 0.3643], ["Ga", 0.5, 0.0, 0.3643], ["Ga", 0.6667, 0.3333, 0.3643], ["Ga", 0.8333, 0.6667, 0.3643], ["Ga", 0.8333, 0.1667, 0.3643], ["N", 0.1667, 0.6667, 0.3511], ["N", 0.3333, 1.0, 0.3511], ["N", 0.1667, 0.1667, 0.3511], ["N", 0.3333, 0.5, 0.3511], ["N", 0.5, 0.8333, 0.3511], ["N", 0.5, 0.3333, 0.3511], ["N", 0.6667, 0.6667, 0.3511], ["N", 0.8333, 1.0, 0.3511], ["N", 0.6667, 0.1667, 0.3511], ["N", 0.8333, 0.5, 0.3511], ["N", 0.0, 0.8333, 0.3511], ["N", 1.0, 0.3333, 0.3511], ["H", 0.3333, 1.0, 0.3301], ["H", 0.1667, 0.1667, 0.3301], ["H", 0.3333, 0.5, 0.3301], ["H", 0.5, 0.8333, 0.3301], ["H", 0.6667, 0.6667, 0.3301], ["H", 0.6667, 0.1667, 0.3301], ["H", 0.8333, 0.5, 0.3301], ["H", 0.0, 0.8333, 0.3301], ["H", 1.0, 0.3333, 0.3301], ["Ga", 0.0125, 0.5123, 0.9977], ["Ga", 0.1603, 0.8207, 0.9986], ["Ga", 0.0029, 0.9991, 0.0022], ["Ga", 0.1609, 0.3328, 0.997], ["Ga", 0.3381, 0.6687, 0.0014], ["Ga", 0.3324, 0.1655, 0.0031], ["Ga", 0.5029, 0.5017, 0.0006], ["Ga", 0.6709, 0.8345, 0.9977], ["Ga", 0.4978, 0.0019, 0.0028], ["Ga", 0.6661, 0.3351, 0.0006], ["Ga", 0.8493, 0.6634, 0.9967], ["Ga", 0.8307, 0.1721, 0.9995], ["N", 0.177, 0.6684, 0.015], ["N", 0.3268, 0.9939, 0.0143], ["N", 0.1659, 0.17, 0.0141], ["N", 0.333, 0.4965, 0.0116], ["N", 0.5069, 0.8365, 0.0122], ["N", 0.4995, 0.334, 0.0138], ["N", 0.6738, 0.6699, 0.0114], ["N", 0.8339, 0.0034, 0.0109], ["N", 0.6655, 0.1687, 0.0137], ["N", 0.8348, 0.4953, 0.013], ["N", 0.9999, 0.8327, 0.0136], ["N", 0.9972, 0.3328, 0.0126], ["Ga", 0.1671, 0.6667, 0.054], ["Ga", 0.3311, 0.998, 0.054], ["Ga", 0.1665, 0.1679, 0.0538], ["Ga", 0.3324, 0.4984, 0.0529], ["Ga", 0.5012, 0.8333, 0.0534], ["Ga", 0.5006, 0.3338, 0.054], ["Ga", 0.6691, 0.6679, 0.0523], ["Ga", 0.833, 0.0006, 0.0529], ["Ga", 0.6674, 0.168, 0.0539], ["Ga", 0.8344, 0.5002, 0.0529], ["Ga", 0.9998, 0.8321, 0.0534], ["Ga", 0.0001, 0.3339, 0.0527], ["N", 0.0, 0.5, 0.0667], ["N", 0.1667, 0.8333, 0.0667], ["N", 0.0, 0.0, 0.0667], ["N", 0.1667, 0.3333, 0.0667], ["N", 0.3333, 0.6667, 0.0667], ["N", 0.3333, 0.1667, 0.0667], ["N", 0.5, 0.5, 0.0667], ["N", 0.6667, 0.8333, 0.0667], ["N", 0.5, 0.0, 0.0667], ["N", 0.6667, 0.3333, 0.0667], ["N", 0.8333, 0.6667, 0.0667], ["N", 0.8333, 0.1667, 0.0667], ["Ga", 0.0, 0.5, 0.1071], ["Ga", 0.1667, 0.8333, 0.1071], ["Ga", 0.0, 0.0, 0.1071], ["Ga", 0.1667, 0.3333, 0.1071], ["Ga", 0.3333, 0.6667, 0.1071], ["Ga", 0.3333, 0.1667, 0.1071], ["Ga", 0.5, 0.5, 0.1071], ["Ga", 0.6667, 0.8333, 0.1071], ["Ga", 0.5, 0.0, 0.1071], ["Ga", 0.6667, 0.3333, 0.1071], ["Ga", 0.8333, 0.6667, 0.1071], ["Ga", 0.8333, 0.1667, 0.1071], ["N", 0.1667, 0.6667, 0.1203], ["N", 0.3333, 1.0, 0.1203], ["N", 0.1667, 0.1667, 0.1203], ["N", 0.3333, 0.5, 0.1203], ["N", 0.5, 0.8333, 0.1203], ["N", 0.5, 0.3333, 0.1203], ["N", 0.6667, 0.6667, 0.1203], ["N", 0.8333, 1.0, 0.1203], ["N", 0.6667, 0.1667, 0.1203], ["N", 0.8333, 0.5, 0.1203], ["N", 0.0, 0.8333, 0.1203], ["N", 1.0, 0.3333, 0.1203], ["Ga", 0.1667, 0.6667, 0.1606], ["Ga", 0.3333, 1.0, 0.1606], ["Ga", 0.1667, 0.1667, 0.1606], ["Ga", 0.3333, 0.5, 0.1606], ["Ga", 0.5, 0.8333, 0.1606], ["Ga", 0.5, 0.3333, 0.1606], ["Ga", 0.6667, 0.6667, 0.1606], ["Ga", 0.8333, 1.0, 0.1606], ["Ga", 0.6667, 0.1667, 0.1606], ["Ga", 0.8333, 0.5, 0.1606], ["Ga", 0.0, 0.8333, 0.1606], ["Ga", 1.0, 0.3333, 0.1606], ["N", 0.0, 0.5, 0.1738], ["N", 0.1667, 0.8333, 0.1738], ["N", 0.0, 0.0, 0.1738], ["N", 0.1667, 0.3333, 0.1738], ["N", 0.3333, 0.6667, 0.1738], ["N", 0.3333, 0.1667, 0.1738], ["N", 0.5, 0.5, 0.1738], ["N", 0.6667, 0.8333, 0.1738], ["N", 0.5, 0.0, 0.1738], ["N", 0.6667, 0.3333, 0.1738], ["N", 0.8333, 0.6667, 0.1738], ["N", 0.8333, 0.1667, 0.1738], ["Ga", 0.0, 0.5, 0.2142], ["Ga", 0.1667, 0.8333, 0.2142], ["Ga", 0.0, 0.0, 0.2142], ["Ga", 0.1667, 0.3333, 0.2142], ["Ga", 0.3333, 0.6667, 0.2142], ["Ga", 0.3333, 0.1667, 0.2142], ["Ga", 0.5, 0.5, 0.2142], ["Ga", 0.6667, 0.8333, 0.2142], ["Ga", 0.5, 0.0, 0.2142], ["Ga", 0.6667, 0.3333, 0.2142], ["Ga", 0.8333, 0.6667, 0.2142], ["Ga", 0.8333, 0.1667, 0.2142], ["N", 0.1667, 0.6667, 0.2274], ["N", 0.3333, 1.0, 0.2274], ["N", 0.1667, 0.1667, 0.2274], ["N", 0.3333, 0.5, 0.2274], ["N", 0.5, 0.8333, 0.2274], ["N", 0.5, 0.3333, 0.2274], ["N", 0.6667, 0.6667, 0.2274], ["N", 0.8333, 1.0, 0.2274], ["N", 0.6667, 0.1667, 0.2274], ["N", 0.8333, 0.5, 0.2274], ["N", 0.0, 0.8333, 0.2274], ["N", 1.0, 0.3333, 0.2274], ["H", 0.3333, 1.0, 0.2484], ["H", 0.1667, 0.1667, 0.2484], ["H", 0.3333, 0.5, 0.2484], ["H", 0.5, 0.8333, 0.2484], ["H", 0.6667, 0.6667, 0.2484], ["H", 0.6667, 0.1667, 0.2484], ["H", 0.8333, 0.5, 0.2484], ["H", 0.0, 0.8333, 0.2484], ["H", 1.0, 0.3333, 0.2484], ["O", 0.366, 0.9763, 0.8554], ["O", 0.5253, 0.653, 0.7181], ["O", 0.0592, 0.1492, 0.8607], ["O", 0.9437, 0.1002, 0.6586], ["P", 0.2112, 0.4062, 0.7188], ["O", 0.2501, 0.5155, 0.7409], ["Dy", 0.7533, 0.132, 0.6657], ["O", 0.743, 0.6659, 0.7487], ["N", 0.7692, 0.4323, 0.8735], ["O", 0.6363, 0.4942, 0.9193], ["P", 0.029, 0.0076, 0.85], ["O", 0.0977, 0.0648, 0.7674], ["O", 0.0189, 0.0188, 0.6165], ["O", 0.6851, 0.3761, 0.6133], ["O", 0.6114, 0.166, 0.8759], ["O", 0.277, 0.4872, 0.9288], ["O", 0.3014, 0.742, 0.6088], ["O", 0.658, 0.3752, 0.9627], ["O", 0.0185, 0.6645, 0.9747], ["Dy", 0.0296, 0.3168, 0.8365], ["O", 0.8796, 0.8972, 0.8637], ["O", 0.9491, 0.1656, 0.7623], ["N", 0.0703, 0.2772, 0.6187], ["N", 0.4182, 0.788, 0.6576], ["N", 0.3193, 0.144, 0.9633], ["O", 0.6798, 0.8562, 0.9576], ["O", 0.2395, 0.8864, 0.9579], ["O", 0.7186, 0.6416, 0.8689], ["P", 0.3668, 0.0348, 0.9515], ["N", 0.717, 0.8025, 0.907], ["P", 0.2756, 0.7579, 0.6801], ["O", 0.336, 0.6788, 0.9628], ["Dy", 0.4065, 0.7342, 0.7456], ["N", 0.0087, 0.9955, 0.8182], ["O", 0.169, 0.435, 0.8733], ["P", 0.6988, 0.1829, 0.7362], ["O", 0.2352, 0.8567, 0.6692], ["O", 0.3561, 0.7932, 0.7076], ["O", 0.8771, 0.6232, 0.8347], ["O", 0.3952, 0.0558, 0.9211], ["N", 0.2929, 0.4366, 0.8316], ["P", 0.1075, 0.2106, 0.7653], ["O", 0.3399, 0.3601, 0.6118], ["O", 0.9119, 0.4757, 0.7012], ["O", 0.0276, 0.605, 0.797], ["O", 0.8634, 0.2392, 0.803], ["O", 0.2001, 0.1851, 0.6492], ["P", 0.9729, 0.3523, 0.6281], ["N", 0.1427, 0.7757, 0.8372], ["P", 0.756, 0.2842, 0.8813], ["P", 0.3396, 0.2559, 0.6321], ["P", 0.8299, 0.1964, 0.7737], ["O", 0.5002, 0.9845, 0.6169], ["O", 0.7902, 0.6394, 0.9581], ["Dy", 0.4936, 0.5788, 0.911], ["O", 0.624, 0.4606, 0.8328], ["N", 0.3223, 0.4265, 0.6965], ["P", 0.752, 0.5306, 0.8547], ["N", 0.5792, 0.4596, 0.699], ["P", 0.7168, 0.7422, 0.7712], ["O", 0.4971, 0.7888, 0.9186], ["P", 0.6167, 0.4894, 0.8009], ["P", 0.5931, 0.3793, 0.673], ["P", 0.806, 0.1783, 0.9308], ["P", 0.0911, 0.7194, 0.7721], ["P", 0.2137, 0.8802, 0.8617], ["O", 0.9472, 0.2026, 0.9224], ["N", 0.946, 0.3506, 0.6609], ["Dy", 0.4687, 0.9593, 0.8932], ["O", 0.9974, 0.6404, 0.7483], ["P", 0.3199, 0.4803, 0.8633], ["O", 0.5254, 0.5105, 0.9613], ["P", 0.0278, 0.6302, 0.829], ["P", 0.436, 0.829, 0.625], ["P", 0.1682, 0.1195, 0.9521], ["P", 0.8171, 0.7834, 0.8876], ["P", 0.0248, 0.4647, 0.6854], ["O", 0.1688, 0.2604, 0.7356], ["N", 0.023, 0.4925, 0.6136], ["O", 0.163, 0.2521, 0.9601], ["O", 0.4615, 0.4376, 0.7936], ["O", 0.5927, 0.5421, 0.6151], ["O", 0.5992, 0.7707, 0.7688], ["O", 0.2037, 0.8235, 0.8908], ["O", 0.1417, 0.6095, 0.9267], ["N", 0.5581, 0.782, 0.6209], ["O", 0.4265, 0.6311, 0.8695], ["O", 0.4537, 0.3275, 0.6547], ["Dy", 0.0539, 0.7422, 0.9323], ["O", 0.8487, 0.645, 0.614], ["O", 0.8502, 0.3147, 0.7512], ["O", 0.0661, 0.3665, 0.706], ["N", 0.1832, 0.3129, 0.7892], ["O", 0.8543, 0.8838, 0.7778], ["O", 0.3136, 0.2106, 0.8187], ["O", 0.3628, 0.3934, 0.8826], ["O", 0.8209, 0.2149, 0.6186], ["O", 0.7312, 0.1317, 0.71], ["O", 0.1097, 0.4572, 0.9676], ["O", 0.6175, 0.2568, 0.7329], ["P", 0.4851, 0.5371, 0.6979], ["O", 0.6278, 0.2663, 0.6741], ["P", 0.0474, 0.1408, 0.636], ["O", 0.0405, 0.987, 0.9642], ["P", 0.5598, 0.768, 0.6562], ["N", 0.0685, 0.8406, 0.783], ["O", 0.9304, 0.7626, 0.8989], ["O", 0.1379, 0.9755, 0.863], ["O", 0.6866, 0.4368, 0.7825], ["O", 0.1615, 0.1013, 0.921], ["P", 0.6526, 0.8769, 0.9274], ["Dy", 0.7819, 0.492, 0.736], ["Dy", 0.1466, 0.2798, 0.9058], ["O", 0.496, 0.049, 0.9659], ["O", 0.7128, 0.5091, 0.6555], ["O", 0.6906, 0.6546, 0.7996], ["O", 0.7999, 0.1995, 0.9616], ["O", 0.0152, 0.5016, 0.8411], ["N", 0.166, 0.5948, 0.6775], ["N", 0.6797, 0.0824, 0.7625], ["P", 0.6553, 0.5012, 0.9503], ["O", 0.5254, 0.62, 0.6666], ["O", 0.6828, 0.8901, 0.6691], ["P", 0.3088, 0.3358, 0.8105], ["O", 0.242, 0.7589, 0.7681], ["P", 0.0122, 0.9368, 0.7891], ["N", 0.6876, 0.0305, 0.9188], ["P", 0.2153, 0.5612, 0.9464], ["P", 0.712, 0.5188, 0.6234], ["O", 0.8663, 0.2613, 0.868], ["O", 0.3546, 0.1465, 0.6157], ["O", 0.7825, 0.2924, 0.9146]]}, "structure_after_r2scan": {"lattice_angstrom": [[9.567, 5.524, 0.0], [-9.567, 5.524, 0.0], [0.0, 0.0, 48.504]], "sites_fractional": [["Ga", 0.9972, 0.4971, 0.5776], ["Ga", 0.1657, 0.8302, 0.5731], ["Ga", 0.9994, 0.0049, 0.5791], ["Ga", 0.1602, 0.3312, 0.5826], ["Ga", 0.324, 0.6674, 0.5756], ["Ga", 0.3332, 0.1668, 0.5778], ["Ga", 0.4939, 0.494, 0.5818], ["Ga", 0.6538, 0.8244, 0.5824], ["Ga", 0.4998, 0.0012, 0.5777], ["Ga", 0.668, 0.3376, 0.5762], ["Ga", 0.8336, 0.6673, 0.5762], ["Ga", 0.8321, 0.1733, 0.5809], ["N", 0.1592, 0.6646, 0.5624], ["N", 0.3322, 0.999, 0.5652], ["N", 0.1667, 0.1687, 0.5659], ["N", 0.3292, 0.5004, 0.5675], ["N", 0.4988, 0.8339, 0.5647], ["N", 0.4978, 0.3335, 0.565], ["N", 0.6638, 0.6682, 0.5659], ["N", 0.825, 0.9977, 0.569], ["N", 0.6647, 0.1678, 0.5658], ["N", 0.8338, 0.502, 0.5632], ["N", 0.0008, 0.8381, 0.5659], ["N", 0.9969, 0.3279, 0.5642], ["Ga", 0.1652, 0.6649, 0.5232], ["Ga", 0.3345, 0.0012, 0.5243], ["Ga", 0.1666, 0.1683, 0.5256], ["Ga", 0.3324, 0.4985, 0.5261], ["Ga", 0.5012, 0.8336, 0.5249], ["Ga", 0.5, 0.3346, 0.525], ["Ga", 0.6651, 0.6673, 0.5257], ["Ga", 0.8308, 0.9997, 0.5266], ["Ga", 0.6677, 0.1673, 0.5251], ["Ga", 0.8342, 0.5001, 0.524], ["Ga", 0.999, 0.8342, 0.5244], ["Ga", 0.9999, 0.332, 0.5252], ["N", 0.0, 0.5, 0.5117], ["N", 0.1667, 0.8333, 0.5117], ["N", 0.0, 0.0, 0.5117], ["N", 0.1667, 0.3333, 0.5117], ["N", 0.3333, 0.6667, 0.5117], ["N", 0.3333, 0.1667, 0.5117], ["N", 0.5, 0.5, 0.5117], ["N", 0.6667, 0.8333, 0.5117], ["N", 0.5, 0.0, 0.5117], ["N", 0.6667, 0.3333, 0.5117], ["N", 0.8333, 0.6667, 0.5117], ["N", 0.8333, 0.1667, 0.5117], ["Ga", 0.0, 0.5, 0.4714], ["Ga", 0.1667, 0.8333, 0.4714], ["Ga", 0.0, 0.0, 0.4714], ["Ga", 0.1667, 0.3333, 0.4714], ["Ga", 0.3333, 0.6667, 0.4714], ["Ga", 0.3333, 0.1667, 0.4714], ["Ga", 0.5, 0.5, 0.4714], ["Ga", 0.6667, 0.8333, 0.4714], ["Ga", 0.5, 0.0, 0.4714], ["Ga", 0.6667, 0.3333, 0.4714], ["Ga", 0.8333, 0.6667, 0.4714], ["Ga", 0.8333, 0.1667, 0.4714], ["N", 0.1667, 0.6667, 0.4582], ["N", 0.3333, 1.0, 0.4582], ["N", 0.1667, 0.1667, 0.4582], ["N", 0.3333, 0.5, 0.4582], ["N", 0.5, 0.8333, 0.4582], ["N", 0.5, 0.3333, 0.4582], ["N", 0.6667, 0.6667, 0.4582], ["N", 0.8333, 1.0, 0.4582], ["N", 0.6667, 0.1667, 0.4582], ["N", 0.8333, 0.5, 0.4582], ["N", 0.0, 0.8333, 0.4582], ["N", 1.0, 0.3333, 0.4582], ["Ga", 0.1667, 0.6667, 0.4178], ["Ga", 0.3333, 1.0, 0.4178], ["Ga", 0.1667, 0.1667, 0.4178], ["Ga", 0.3333, 0.5, 0.4178], ["Ga", 0.5, 0.8333, 0.4178], ["Ga", 0.5, 0.3333, 0.4178], ["Ga", 0.6667, 0.6667, 0.4178], ["Ga", 0.8333, 1.0, 0.4178], ["Ga", 0.6667, 0.1667, 0.4178], ["Ga", 0.8333, 0.5, 0.4178], ["Ga", 0.0, 0.8333, 0.4178], ["Ga", 1.0, 0.3333, 0.4178], ["N", 0.0, 0.5, 0.4046], ["N", 0.1667, 0.8333, 0.4046], ["N", 0.0, 0.0, 0.4046], ["N", 0.1667, 0.3333, 0.4046], ["N", 0.3333, 0.6667, 0.4046], ["N", 0.3333, 0.1667, 0.4046], ["N", 0.5, 0.5, 0.4046], ["N", 0.6667, 0.8333, 0.4046], ["N", 0.5, 0.0, 0.4046], ["N", 0.6667, 0.3333, 0.4046], ["N", 0.8333, 0.6667, 0.4046], ["N", 0.8333, 0.1667, 0.4046], ["Ga", 0.0, 0.5, 0.3643], ["Ga", 0.1667, 0.8333, 0.3643], ["Ga", 0.0, 0.0, 0.3643], ["Ga", 0.1667, 0.3333, 0.3643], ["Ga", 0.3333, 0.6667, 0.3643], ["Ga", 0.3333, 0.1667, 0.3643], ["Ga", 0.5, 0.5, 0.3643], ["Ga", 0.6667, 0.8333, 0.3643], ["Ga", 0.5, 0.0, 0.3643], ["Ga", 0.6667, 0.3333, 0.3643], ["Ga", 0.8333, 0.6667, 0.3643], ["Ga", 0.8333, 0.1667, 0.3643], ["N", 0.1667, 0.6667, 0.3511], ["N", 0.3333, 1.0, 0.3511], ["N", 0.1667, 0.1667, 0.3511], ["N", 0.3333, 0.5, 0.3511], ["N", 0.5, 0.8333, 0.3511], ["N", 0.5, 0.3333, 0.3511], ["N", 0.6667, 0.6667, 0.3511], ["N", 0.8333, 1.0, 0.3511], ["N", 0.6667, 0.1667, 0.3511], ["N", 0.8333, 0.5, 0.3511], ["N", 0.0, 0.8333, 0.3511], ["N", 1.0, 0.3333, 0.3511], ["H", 0.3333, 1.0, 0.3301], ["H", 0.1667, 0.1667, 0.3301], ["H", 0.3333, 0.5, 0.3301], ["H", 0.5, 0.8333, 0.3301], ["H", 0.6667, 0.6667, 0.3301], ["H", 0.6667, 0.1667, 0.3301], ["H", 0.8333, 0.5, 0.3301], ["H", 0.0, 0.8333, 0.3301], ["H", 1.0, 0.3333, 0.3301], ["Ga", 0.0151, 0.5126, 0.9979], ["Ga", 0.1621, 0.8192, 0.9985], ["Ga", 0.0055, 0.9989, 0.0022], ["Ga", 0.1633, 0.3339, 0.9967], ["Ga", 0.341, 0.6682, 0.0017], ["Ga", 0.3347, 0.1649, 0.0028], ["Ga", 0.5053, 0.5013, 0.0007], ["Ga", 0.674, 0.8351, 0.9978], ["Ga", 0.4999, 0.0015, 0.0031], ["Ga", 0.6688, 0.3346, 0.0007], ["Ga", 0.85, 0.6627, 0.9971], ["Ga", 0.8333, 0.1725, 0.9992], ["N", 0.1798, 0.6681, 0.0152], ["N", 0.3283, 0.9931, 0.0144], ["N", 0.1686, 0.1702, 0.0139], ["N", 0.3357, 0.4961, 0.0119], ["N", 0.5097, 0.8367, 0.0124], ["N", 0.5018, 0.3333, 0.0139], ["N", 0.6752, 0.6701, 0.0117], ["N", 0.837, 0.0042, 0.0111], ["N", 0.6684, 0.1687, 0.0138], ["N", 0.8372, 0.4957, 0.0133], ["N", 0.0018, 0.8317, 0.0136], ["N", 0.9992, 0.3329, 0.0127], ["Ga", 0.1674, 0.6668, 0.0541], ["Ga", 0.3312, 0.9979, 0.0539], ["Ga", 0.1669, 0.1681, 0.0536], ["Ga", 0.3327, 0.4981, 0.0529], ["Ga", 0.5015, 0.8333, 0.0534], ["Ga", 0.5006, 0.3337, 0.0539], ["Ga", 0.669, 0.6679, 0.0524], ["Ga", 0.8334, 0.0009, 0.0527], ["Ga", 0.668, 0.1681, 0.0538], ["Ga", 0.8346, 0.5002, 0.053], ["Ga", 1.0, 0.8319, 0.0534], ["Ga", 0.0003, 0.3339, 0.0526], ["N", 0.0, 0.5, 0.0667], ["N", 0.1667, 0.8333, 0.0667], ["N", 0.0, 0.0, 0.0667], ["N", 0.1667, 0.3333, 0.0667], ["N", 0.3333, 0.6667, 0.0667], ["N", 0.3333, 0.1667, 0.0667], ["N", 0.5, 0.5, 0.0667], ["N", 0.6667, 0.8333, 0.0667], ["N", 0.5, 0.0, 0.0667], ["N", 0.6667, 0.3333, 0.0667], ["N", 0.8333, 0.6667, 0.0667], ["N", 0.8333, 0.1667, 0.0667], ["Ga", 0.0, 0.5, 0.1071], ["Ga", 0.1667, 0.8333, 0.1071], ["Ga", 0.0, 0.0, 0.1071], ["Ga", 0.1667, 0.3333, 0.1071], ["Ga", 0.3333, 0.6667, 0.1071], ["Ga", 0.3333, 0.1667, 0.1071], ["Ga", 0.5, 0.5, 0.1071], ["Ga", 0.6667, 0.8333, 0.1071], ["Ga", 0.5, 0.0, 0.1071], ["Ga", 0.6667, 0.3333, 0.1071], ["Ga", 0.8333, 0.6667, 0.1071], ["Ga", 0.8333, 0.1667, 0.1071], ["N", 0.1667, 0.6667, 0.1203], ["N", 0.3333, 1.0, 0.1203], ["N", 0.1667, 0.1667, 0.1203], ["N", 0.3333, 0.5, 0.1203], ["N", 0.5, 0.8333, 0.1203], ["N", 0.5, 0.3333, 0.1203], ["N", 0.6667, 0.6667, 0.1203], ["N", 0.8333, 1.0, 0.1203], ["N", 0.6667, 0.1667, 0.1203], ["N", 0.8333, 0.5, 0.1203], ["N", 0.0, 0.8333, 0.1203], ["N", 1.0, 0.3333, 0.1203], ["Ga", 0.1667, 0.6667, 0.1606], ["Ga", 0.3333, 1.0, 0.1606], ["Ga", 0.1667, 0.1667, 0.1606], ["Ga", 0.3333, 0.5, 0.1606], ["Ga", 0.5, 0.8333, 0.1606], ["Ga", 0.5, 0.3333, 0.1606], ["Ga", 0.6667, 0.6667, 0.1606], ["Ga", 0.8333, 1.0, 0.1606], ["Ga", 0.6667, 0.1667, 0.1606], ["Ga", 0.8333, 0.5, 0.1606], ["Ga", 0.0, 0.8333, 0.1606], ["Ga", 1.0, 0.3333, 0.1606], ["N", 0.0, 0.5, 0.1738], ["N", 0.1667, 0.8333, 0.1738], ["N", 0.0, 0.0, 0.1738], ["N", 0.1667, 0.3333, 0.1738], ["N", 0.3333, 0.6667, 0.1738], ["N", 0.3333, 0.1667, 0.1738], ["N", 0.5, 0.5, 0.1738], ["N", 0.6667, 0.8333, 0.1738], ["N", 0.5, 0.0, 0.1738], ["N", 0.6667, 0.3333, 0.1738], ["N", 0.8333, 0.6667, 0.1738], ["N", 0.8333, 0.1667, 0.1738], ["Ga", 0.0, 0.5, 0.2142], ["Ga", 0.1667, 0.8333, 0.2142], ["Ga", 0.0, 0.0, 0.2142], ["Ga", 0.1667, 0.3333, 0.2142], ["Ga", 0.3333, 0.6667, 0.2142], ["Ga", 0.3333, 0.1667, 0.2142], ["Ga", 0.5, 0.5, 0.2142], ["Ga", 0.6667, 0.8333, 0.2142], ["Ga", 0.5, 0.0, 0.2142], ["Ga", 0.6667, 0.3333, 0.2142], ["Ga", 0.8333, 0.6667, 0.2142], ["Ga", 0.8333, 0.1667, 0.2142], ["N", 0.1667, 0.6667, 0.2274], ["N", 0.3333, 1.0, 0.2274], ["N", 0.1667, 0.1667, 0.2274], ["N", 0.3333, 0.5, 0.2274], ["N", 0.5, 0.8333, 0.2274], ["N", 0.5, 0.3333, 0.2274], ["N", 0.6667, 0.6667, 0.2274], ["N", 0.8333, 1.0, 0.2274], ["N", 0.6667, 0.1667, 0.2274], ["N", 0.8333, 0.5, 0.2274], ["N", 0.0, 0.8333, 0.2274], ["N", 1.0, 0.3333, 0.2274], ["H", 0.3333, 1.0, 0.2484], ["H", 0.1667, 0.1667, 0.2484], ["H", 0.3333, 0.5, 0.2484], ["H", 0.5, 0.8333, 0.2484], ["H", 0.6667, 0.6667, 0.2484], ["H", 0.6667, 0.1667, 0.2484], ["H", 0.8333, 0.5, 0.2484], ["H", 0.0, 0.8333, 0.2484], ["H", 1.0, 0.3333, 0.2484], ["O", 0.3743, 0.972, 0.8557], ["O", 0.5334, 0.659, 0.7188], ["O", 0.0686, 0.1546, 0.8622], ["O", 0.9477, 0.1037, 0.6592], ["P", 0.219, 0.4163, 0.7195], ["O", 0.2595, 0.5271, 0.7413], ["Dy", 0.7592, 0.1372, 0.6676], ["O", 0.7596, 0.6819, 0.7489], ["N", 0.7633, 0.4265, 0.8727], ["O", 0.6418, 0.4928, 0.9198], ["P", 0.0436, 0.0148, 0.8512], ["O", 0.1101, 0.0777, 0.7686], ["O", 0.022, 0.0219, 0.617], ["O", 0.6853, 0.3776, 0.6136], ["O", 0.6181, 0.1592, 0.8761], ["O", 0.2895, 0.4858, 0.9298], ["O", 0.3055, 0.7387, 0.6095], ["O", 0.661, 0.3725, 0.9631], ["O", 0.0246, 0.6629, 0.9745], ["Dy", 0.0424, 0.3261, 0.8372], ["O", 0.8949, 0.9001, 0.8647], ["O", 0.957, 0.1752, 0.7638], ["N", 0.0735, 0.2804, 0.6193], ["N", 0.4247, 0.7912, 0.6577], ["N", 0.3242, 0.1416, 0.9631], ["O", 0.6929, 0.8607, 0.9583], ["O", 0.2477, 0.8857, 0.9576], ["O", 0.7252, 0.6437, 0.8691], ["P", 0.3745, 0.0342, 0.9512], ["N", 0.7317, 0.8039, 0.9082], ["P", 0.2827, 0.7656, 0.6801], ["O", 0.3443, 0.6783, 0.9633], ["Dy", 0.4172, 0.7453, 0.7457], ["N", 0.0255, 0.0035, 0.8194], ["O", 0.1777, 0.4399, 0.8746], ["P", 0.7113, 0.1975, 0.7373], ["O", 0.2479, 0.8674, 0.6685], ["O", 0.3628, 0.8006, 0.7076], ["O", 0.8779, 0.6187, 0.834], ["O", 0.4066, 0.0551, 0.921], ["N", 0.3034, 0.4526, 0.8322], ["P", 0.1151, 0.2211, 0.7664], ["O", 0.3425, 0.3608, 0.6123], ["O", 0.9184, 0.4832, 0.7014], ["O", 0.0376, 0.6134, 0.7977], ["O", 0.8778, 0.2603, 0.8036], ["O", 0.2028, 0.1874, 0.6498], ["P", 0.9752, 0.3551, 0.6287], ["N", 0.1374, 0.7839, 0.8386], ["P", 0.76, 0.2834, 0.8807], ["P", 0.3423, 0.257, 0.6327], ["P", 0.8423, 0.2147, 0.7746], ["O", 0.5, 0.984, 0.6167], ["O", 0.7917, 0.6365, 0.9592], ["Dy", 0.5054, 0.5839, 0.9112], ["O", 0.6256, 0.4695, 0.8322], ["N", 0.3292, 0.4343, 0.6971], ["P", 0.7527, 0.5296, 0.8541], ["N", 0.5839, 0.4642, 0.6994], ["P", 0.7311, 0.7575, 0.7711], ["O", 0.5112, 0.7922, 0.9199], ["P", 0.6222, 0.5014, 0.8003], ["P", 0.597, 0.3821, 0.6737], ["P", 0.8184, 0.1852, 0.9303], ["P", 0.1022, 0.7278, 0.7727], ["P", 0.2217, 0.8848, 0.8625], ["O", 0.9626, 0.2185, 0.922], ["N", 0.9522, 0.3543, 0.6615], ["Dy", 0.4783, 0.9551, 0.893], ["O", 0.0075, 0.6477, 0.7491], ["P", 0.3289, 0.4919, 0.864], ["O", 0.5282, 0.5073, 0.9616], ["P", 0.0332, 0.6355, 0.8296], ["P", 0.4406, 0.8299, 0.6252], ["P", 0.1723, 0.1157, 0.952], ["P", 0.8282, 0.7829, 0.8879], ["P", 0.0313, 0.472, 0.6858], ["O", 0.1771, 0.2721, 0.7368], ["N", 0.0233, 0.4951, 0.6142], ["O", 0.1672, 0.2479, 0.9599], ["O", 0.4673, 0.4528, 0.7932], ["O", 0.5933, 0.5439, 0.6157], ["O", 0.6155, 0.7888, 0.7682], ["O", 0.2125, 0.8257, 0.8915], ["O", 0.1503, 0.6047, 0.9273], ["N", 0.5665, 0.7882, 0.6213], ["O", 0.4316, 0.643, 0.8712], ["O", 0.4558, 0.3254, 0.6553], ["Dy", 0.0664, 0.74, 0.9316], ["O", 0.8493, 0.6468, 0.6143], ["O", 0.8651, 0.3313, 0.7518], ["O", 0.0736, 0.3762, 0.7067], ["N", 0.1879, 0.3231, 0.7906], ["O", 0.8684, 0.8967, 0.779], ["O", 0.327, 0.229, 0.8201], ["O", 0.3765, 0.4052, 0.8823], ["O", 0.8237, 0.2175, 0.6194], ["O", 0.7428, 0.1423, 0.7114], ["O", 0.1216, 0.4562, 0.9686], ["O", 0.6302, 0.2709, 0.7333], ["P", 0.4918, 0.5437, 0.6984], ["O", 0.6329, 0.2701, 0.6749], ["P", 0.0507, 0.1437, 0.6365], ["O", 0.0463, 0.9844, 0.9647], ["P", 0.5673, 0.7741, 0.6567], ["N", 0.0829, 0.8516, 0.7833], ["O", 0.9371, 0.7548, 0.8989], ["O", 0.1559, 0.9893, 0.8651], ["O", 0.6909, 0.4473, 0.7819], ["O", 0.1638, 0.0948, 0.921], ["P", 0.6674, 0.8807, 0.928], ["Dy", 0.7932, 0.5051, 0.7364], ["Dy", 0.16, 0.2801, 0.9055], ["O", 0.5024, 0.0504, 0.9664], ["O", 0.7155, 0.5108, 0.6557], ["O", 0.6989, 0.6666, 0.7994], ["O", 0.8119, 0.2064, 0.9613], ["O", 0.0304, 0.5129, 0.8425], ["N", 0.1706, 0.6037, 0.6778], ["N", 0.691, 0.1009, 0.764], ["P", 0.6588, 0.4987, 0.9507], ["O", 0.5338, 0.6269, 0.6672], ["O", 0.6887, 0.8958, 0.6699], ["P", 0.318, 0.3507, 0.8111], ["O", 0.2527, 0.7649, 0.7689], ["P", 0.0263, 0.9474, 0.7898], ["N", 0.7027, 0.0338, 0.9193], ["P", 0.2258, 0.5585, 0.9469], ["P", 0.7127, 0.5204, 0.6238], ["O", 0.8744, 0.2665, 0.8676], ["O", 0.3549, 0.1463, 0.6162], ["O", 0.7873, 0.2938, 0.9142]]}, "definitions": "The barrier for holes is the channel's valence edge less the insulator's, and that for electrons is the insulator's conduction edge less the channel's. By our own rule, the glass's valence edge passes over one filled level for every 20 anions, which in oxides usually puts it 0.2 to 0.7 eV under the highest, and with nitrogen can put it further. Its conduction edge passes over up to as many empty levels that are spread over fewer than ten atoms.", "run_times": ["r²SCAN and HSE06 on the channel's crystal in our DFT code (4 atoms): 11 s on 16 vCPUs (Intel Xeon).", "melt, quench and vibrations of the glass with PET-MAD, 6 runs (108 atoms): 1,789 to 2,422 s each on 4 vCPUs (AMD EPYC).", "r²SCAN relaxation of the glass in our DFT code, 5 runs (108 atoms): 237 to 2,821 s each on 16 vCPUs (AMD EPYC, Intel Xeon).", "levels of the glass in our DFT code, once with HSE06 and twice with dielectric-dependent PBE0, 5 runs (108 atoms): 216 to 279 s each on 16 vCPUs (AMD EPYC).", "r²SCAN relaxation of the glass in our DFT code, with no result: 539 s on 16 vCPUs (AMD EPYC).", "melt and quench of the insulator on the channel with PET-MAD, 10 runs (300 atoms): 807 to 5,906 s each on 16 vCPUs (AMD EPYC, Intel Xeon).", "r²SCAN relaxation of the stack in our DFT code, 10 runs (390 atoms): 455 to 2,543 s each on 16 vCPUs (AMD EPYC, Intel Xeon)."]}